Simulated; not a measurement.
{"formula": "CsAgSrBr4", "space_group": "P2_1/m", "property": "spin–orbit splittings at the band edges", "method": {"name": "r²SCAN with spin–orbit coupling", "program": "dft", "known_error": "In our tests on 11 semiconductors with no atom heavier than tellurium, r²SCAN's split-off energies were typically 5% under the measured ones (in Carrier and Wei, arXiv:cond-mat/0403409), while its gaps are usually too narrow, and its spin splittings have had only one test against measurement (Sakano et al., arXiv:1205.3005)."}, "notes": ["The bands, and so the gap, were made self-consistent with spin–orbit coupling, with no atom moved.", "The crystal has an inversion, which with time reversal keeps every level twofold, so no band's spins are split.", "Coordinates of k are in the reciprocal axes of the conventional cell.", "The remaining notes are on the crystal's structure and ground state.", "r²SCAN+rVV10 puts Cu's and Ag's filled d levels too high, so such a compound's gap is typically 1 to 2 eV too narrow, and can close."], "values": {"r²SCAN_gap_without_the_coupling_eV": 3.51, "r²SCAN_gap_with_the_coupling_eV": 3.49, "valence_top_at": "zone-boundary point k = (0.5, 0, 0)", "conduction_bottom_at": "Γ", "valence_spin_splitting_meV": 0, "valence_spin_splitting_coefficient_α_eV_Å": 0, "conduction_spin_splitting_meV": 0, "conduction_spin_splitting_coefficient_α_eV_Å": 0}, "structure": {"cell": {"a": 7.099, "b": 7.381, "c": 9.803, "beta": 110.86}, "sites": [["Cs", "2e", 0.2164, 0.25, 0.0497], ["Ag", "2e", 0.7704, 0.25, 0.6833], ["Sr", "2e", 0.2313, 0.25, 0.5563], ["Br", "2e", 0.5364, 0.25, 0.4053], ["Br", "2e", 0.581, 0.25, 0.8663], ["Br", "4f", 0.0403, 0.5155, 0.7106]], "relaxed_in": "r²SCAN+rVV10", "starting_structure": "a calculated one from the Alexandria database"}, "ground_state": {"method": "r²SCAN+rVV10", "program": "dft", "energy_above_hull_meV_per_atom": 45, "magnetic_order": "none"}, "notes_on_the_results": {"notes": ["Without the coupling, neither edge is a threefold level that lies clear of the other bands, so no split-off energy is given."]}, "run_times": {"this_property": ["r²SCAN single point (14 atoms, 24 k-points): 17 s on 4 vCPUs (Intel Xeon).", "r²SCAN single point (14 atoms, 90 k-points): 12 s on 16 vCPUs (Intel Xeon).", "r²SCAN single point with band energies (14 atoms, 24 k-points, bands at 76 k-points): 19 s on 16 vCPUs (Intel Xeon).", "r²SCAN single point with band energies (14 atoms, 24 k-points, bands at 16 k-points): 24 s on 4 vCPUs (Intel Xeon).", "r²SCAN+SOC single point with band energies (14 atoms, 24 k-points, with a search for the band edges over many further k-points): 33 s on 16 vCPUs (Intel Xeon).", "Together these used 20 vCPU-minutes."]}}